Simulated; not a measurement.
{"formula": "YAcO2S", "space_group": "P4mm", "property": "relaxed structure and formation energy", "method": {"name": "r²SCAN", "program": "dft", "known_error": "On oxides and halides in our tests, it missed measured formation enthalpies by 0.07 eV per atom and volumes by 1% on average."}, "notes": ["A learned potential took the relaxation's first steps, and DFT finished it. No distortion of lower symmetry was looked for, except any that an order of spins or orbitals brings, so the crystal may be unstable against one.", "The values with spin–orbit coupling rest on a further run, with no atom moved. All the others leave it out.", "The hull is built from a list of measured and predicted phases of these elements, in the same method. Most of those were relaxed by a learned potential and then loosely by DFT, which in a few left the potential's cell as it was.", "In our tests the cohesive energies of 22 transition metals missed by 0.4 eV per atom on average, and a compound carries its elements' errors in proportion.", "Our list of phases has no other structure of this formula, so none was compared.", "Actinium has no stable isotope, so this crystal is radioactive.", "The gap in r²SCAN is typically 20 to 30% too narrow, by our tests.", "With spin–orbit coupling a gap in r²SCAN is usually too narrow, so it needn't be nearer the real one than the gap without."], "structure": {"cell": {"a": 4.155, "c": 6.226}, "sites": [["Y", "1a", 0, 0, 0], ["Ac", "1b", 0.5, 0.5, 0.3578], ["O", "2c", 0.5, 0, 0.1261], ["S", "1a", 0, 0, 0.5695]], "relaxed_in": "r²SCAN", "before_relaxation": {"source": "a calculated one from the Alexandria database", "space_group": "P4mm", "cell": {"a": 4.17, "c": 6.264}, "sites": [["Y", "1a", 0, 0, 0], ["Ac", "1b", 0.5, 0.5, 0.3591], ["O", "2c", 0.5, 0, 0.1293], ["S", "1a", 0, 0, 0.5718]]}}, "values": {"formation_energy_eV_per_atom": -3.422, "energy_above_hull_meV_per_atom": 42, "cohesive_energy_eV_per_atom": 6.68, "band_gap_eV": 3.76, "gap_is_direct": false, "least_direct_gap_eV": 4.01, "density_g_per_cm3": 5.87, "volume_Å3_per_atom": 21.5, "magnetic_order": "none", "formation_energy_with_spin_orbit_eV_per_atom": -3.42, "band_gap_with_spin_orbit_eV": 3.64, "least_direct_gap_with_spin_orbit_eV": 3.88, "dimensions_of_bonding": 3, "is_polar": true, "nearest_neighbours_Å": {"Y–O": 2.22, "Ac–O": 2.53, "Y–S": 2.68}, "neighbours": {"Y": "4 O at 2.22 Å and 1 S at 2.68 Å [YO₄S square pyramid; 1 more S at 3.55 Å]", "Ac": "4 O at 2.53 Å and 4 S at 3.22 Å", "O": "2 Y at 2.22 Å (139° apart) and 2 Ac at 2.53 Å", "S": "1 Y at 2.68 Å and 4 Ac at 3.22 Å"}, "shortest_distances_of_other_pairs_Å": {"Y–Ac": 3.69}, "lowest_mixture_of_other_formulas": [{"formula": "Ac2O2S", "space_group": "P-3m1", "share_of_atoms": 0.5, "formation_energy_eV_per_atom": -3.413, "structure_is_by_analogy": true}, {"formula": "Y2O2S", "space_group": "P-3m1", "share_of_atoms": 0.5, "formation_energy_eV_per_atom": -3.516, "structure_is_from": "the Materials Project"}], "energy_above_that_mixture_meV_per_atom": 42}, "notes_on_the_results": {"notes": ["Through its 4 O and 1 S, Y shares edges with 4 Ac, and corners with 4 Y (Y–O–Y 139°) and 4 Ac. Through its 4 O and 4 S, Ac shares faces with 4 Ac, edges with 4 Y, and corners with 4 Y and 4 Ac.", "The formation energy is relative to hcp Y (ferromagnetic in r²SCAN, unlike the real metal; the moments lower that metal by about 40 meV per Y atom), fcc Ac, O₂ molecules and orthorhombic S₈.", "No moments survive from a start with parallel spins.", "The band gap is indirect, from Z to R. The least direct gap lies at Γ."]}, "run_times": {"relaxation_and_ground_state": ["The learned potential PET-MAD, first guess at the structure, which DFT may not use (5 atoms): 12 s on 4 vCPUs (AMD EPYC).", "r²SCAN single point, 3 runs (5 atoms): from 6 s (64 k-points) to 23 s (96 k-points, spin-polarised) on 4 vCPUs (Intel Xeon), summing to 41 s.", "r²SCAN relaxation (5 atoms, 96 k-points, 7 steps): 38 s on 4 vCPUs (Intel Xeon).", "r²SCAN single point with band energies, 2 runs (5 atoms, 96 k-points): 10 s (bands at 23 k-points) and 15 s (bands at 80 k-points) on 4 vCPUs (Intel Xeon).", "r²SCAN+SOC single point with band energies (5 atoms, 64 k-points, bands at 11 k-points): 33 s on 4 vCPUs (Intel Xeon).", "r²SCAN+SOC single point with band energies (5 atoms, 64 k-points, with a search for the band edges over many further k-points): 15 s on 16 vCPUs (AMD EPYC).", "Together these used 14 vCPU-minutes."]}}